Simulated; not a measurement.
{"formula": "Sc3ZnAl3", "space_group": "Imm2", "property": "magnetic moments under pressure", "method": {"name": "r²SCAN, from cells of slightly less and more volume with the shape and atoms relaxed, at 0 K", "program": "dft", "known_error": "In our tests of r²SCAN on three strongly magnetic metals, the net moment's fall with pressure was within 12% of the measured one in two of them, but three times too small in YFe₂, and in 29 crystals whose d ln m/d ln V was 1 or more, another meta-GGA found no magnetic order in half, and typically differed by a factor of two in the rest."}, "caution": "The crystal's structure or ground state is in some doubt; see the notes after the results.", "structure": {"cell": {"a": 3.279, "b": 4.355, "c": 18.683}, "sites": [["Sc", "2a", 0, 0, 0], ["Sc", "2a", 0, 0, 0.3975], ["Sc", "2b", 0, 0.5, 0.198], ["Zn", "2b", 0, 0.5, 0.6298], ["Al", "2a", 0, 0, 0.5585], ["Al", "2a", 0, 0, 0.8396], ["Al", "2b", 0, 0.5, 0.7635]], "relaxed_in": "r²SCAN", "starting_structure": "a calculated one from the Alexandria database"}, "values": {"log_moment_slope_with_log_volume": 0.09, "hydrostatic_bulk_modulus_GPa": 80.6}, "ground_state": {"method": "r²SCAN", "program": "dft", "energy_above_hull_meV_per_atom": 29, "magnetic_order": "ferromagnetic", "kind_of_order_is_decided_in_this_method": false}, "notes_on_the_results": {"notes": ["With 2% less and more volume (steps of 0.02 in ln V), and the shape and atoms relaxed, in the same magnetic order, the pressure changes by +1.68 and −1.55 GPa, which is a bulk modulus of 80.6 GPa. Each 1% of volume changes a by 0.50%, b by 0.24% and c by 0.26%.", "The integral of the spin density's size, which is 0.14 μB per atom, changes by −0.17% when squeezed and by +0.19% when stretched, so d ln m/d ln V is 0.09. The net moment changes by +0.002 and −0.002 μB per formula unit.", "The remaining notes are on the crystal's structure and ground state.", "The magnetic order is undecided, since the lowest states are too close to rank with confidence. DFT often gives a metal weak moments that the real one lacks, so this one's may not be real."]}, "run_times": {"this_property": ["r²SCAN relaxation in a fixed cell, 6 runs (7 atoms, 675 k-points, spin-polarised): from 16 s (2 steps) to 33 s (3 steps) on 16 vCPUs (AMD EPYC), summing to 2.5 min."]}}